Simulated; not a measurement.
{"formula": "La6GaTe5", "space_group": "C2/m", "property": "electric field gradients and quadrupole couplings", "method": {"name": "r²SCAN+rVV10", "program": "dft", "known_error": "In our tests on 74 crystals, 83 quadrupole couplings of various elements lay typically 10% from the measured ones, and within 25% four times in five, though small ones can be far off."}, "notes": ["The gradients are for atoms at rest. Vzz is the tensor's principal value of largest size. A coupling is the size of eQVzz/h, for the isotope's tabulated quadrupole moment Q (Stone, IAEA, INDC(NDS)-0833, 2021). A site's number counts its element's sites in the structure's order.", "Spin–orbit coupling is left out, which can move the gradients at and beside Te. In our tests it moved some heavy elements' by next to nothing, and Bi's in Bi₂Se₃ by over half."], "caution": "Some of these results are doubtful; see the notes after them.", "structure": {"cell": {"a": 7.905, "b": 13.679, "c": 7.894, "beta": 109.47}, "sites": [["La", "4i", 0.235, 0, 0.7575], ["La", "8j", 0.2374, 0.1584, 0.2384], ["Ga", "2a", 0, 0, 0], ["Te", "2d", 0, 0.5, 0.5], ["Te", "4g", 0, 0.3345, 0], ["Te", "4h", 0, 0.1732, 0.5]], "relaxed_in": "r²SCAN+rVV10", "starting_structure": "a calculated one from the Alexandria database"}, "values": {"sites": {"La1": {"Vzz_1e21_V_per_m2": -4.42, "asymmetry": 0.03, "isotope": "139La", "quadrupole_coupling_size_MHz": 22.0, "highest_NQR_line_MHz": 4.72}, "La2": {"Vzz_1e21_V_per_m2": -4.59, "asymmetry": 0.07, "isotope": "139La", "quadrupole_coupling_size_MHz": 22.9, "highest_NQR_line_MHz": 4.9}, "Ga": {"Vzz_1e21_V_per_m2": 0.36, "asymmetry": 0.88, "Vzz_axis": "along b", "isotope": "69Ga", "quadrupole_coupling_size_MHz": 1.5, "highest_NQR_line_MHz": 0.843}, "Te1": {"Vzz_1e21_V_per_m2": 7.03, "asymmetry": 0.18}, "Te2": {"Vzz_1e21_V_per_m2": 0.85, "asymmetry": 0.35}, "Te3": {"Vzz_1e21_V_per_m2": -3.72, "asymmetry": 0.06}}}, "ground_state": {"method": "r²SCAN+rVV10", "program": "dft", "energy_above_hull_meV_per_atom": 0, "magnetic_order": "none"}, "notes_on_the_results": {"notes": ["At Ga, a coarser mesh of k-points changes the gradient by 23%.", "By Löwdin's projections, Ga's p orbital along the axis of Vzz holds 0.88 electrons, and the two across it 0.89 each on average. These counts move charge from anions to cations, so they compare only between sites with like neighbours, and to about 0.03 electron. In our tests an imbalance of under 0.2 electron followed the gradient poorly.", "At La1, La2, Te1, Te2 and Te3, a coarser mesh of k-points may change the gradient by up to a quarter, or by 0.04 × 10²¹ V/m² where it is small.", "Where the asymmetry is near 1, Vzz's sign and axis say little."]}, "run_times": {"this_property": ["r²SCAN+rVV10 single point with electric field gradients, 2 runs (12 atoms): 25 s (240 k-points) and 46 s (8×8×8 k-mesh) on 16 vCPUs (AMD EPYC).", "r²SCAN+rVV10 single point (12 atoms, 240 k-points): 35 s on 16 vCPUs (AMD EPYC).", "Together these used 28 vCPU-minutes."]}}